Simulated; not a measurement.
{"formula": "Nb7V", "space_group": "I4/mmm", "property": "magnetic moments under pressure", "method": {"name": "r²SCAN, from cells of slightly less and more volume with the shape and atoms relaxed, at 0 K", "program": "dft", "known_error": "In our tests of r²SCAN on three strongly magnetic metals, the net moment's fall with pressure was within 12% of the measured one in two of them, but three times too small in YFe₂, and in 29 crystals whose d ln m/d ln V was 1 or more, another meta-GGA found no magnetic order in half, and typically differed by a factor of two in the rest."}, "notes": ["The remaining notes are on the crystal's structure and ground state.", "r²SCAN can give a metal moments that are too large, or that the real one lacks, and can choose the wrong order."], "caution": "The crystal's structure or ground state is in some doubt; see the notes after the results.", "values": {"log_moment_slope_with_log_volume": 3.91, "hydrostatic_bulk_modulus_GPa": 162}, "structure": {"cell": {"a": 4.638, "c": 13.101}, "sites": [["Nb", "2a", 0, 0, 0], ["Nb", "4e", 0, 0, 0.2502], ["Nb", "8g", 0, 0.5, 0.1233], ["V", "2b", 0, 0, 0.5]], "relaxed_in": "r²SCAN", "starting_structure": "a calculated one from the Alexandria database"}, "ground_state": {"method": "r²SCAN", "program": "dft", "energy_above_hull_meV_per_atom": 31, "magnetic_order": "antiferromagnetic"}, "notes_on_the_results": {"notes": ["With 2% less and more volume (steps of 0.02 in ln V), and the shape and atoms relaxed, in the same magnetic order, the pressure changes by +3.36 and −3.13 GPa, which is a bulk modulus of 162 GPa. Each 1% of volume changes a by 0.32% and c by 0.36%.", "The integral of the spin density's size, which is 0.33 μB per atom, changes by −8.00% when squeezed and by +7.63% when stretched, so d ln m/d ln V is 3.91.", "The remaining notes are on the crystal's structure and ground state.", "In its magnetic order, a distortion strains the crystal by up to 0.3%, which is averaged out in the structure that is given."]}, "run_times": {"this_property": ["r²SCAN relaxation in a fixed cell, 9 runs (16 atoms, 392 k-points, spin-polarised): from 66 s (1 step) to 2.3 min (4 steps) on 16 vCPUs (AMD EPYC), summing to 16 min."]}}